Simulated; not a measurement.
{"material": "amorphous SiO₂/largely crystalline HfO₂ with an oxide layer of 50% Ca and 50% Ga", "family": "dipole layers between amorphous silica and largely crystalline hafnia", "design": {"dopant": "Ca", "codopant": "Ga", "share": 50}, "added_cations_1e14_per_cm2": {"Ca": 3.63, "Ga": 3.63}, "method": "Learned potentials made this structure. NEP89 quenched the two films, and PET-MAD relaxed them, and then, with every mass set to 25 u, melted the middle of the stack at 5000 K, held it at 3200 K for 4.5 ps, cooled it to 1400 K in 9 ps and then to 100 K, and relaxed it. r²SCAN at 500 eV (PAW, Γ point, dipole correction) then relaxed it for up to 12 steps, towards 0.12 eV/Å. Atoms tagged 0 stayed where the potentials put them, and those tagged 2 moved as one body. The undoped stacks' and crystalline oxides' values were calculated beforehand in the DFT code, with the same PAW files. A threshold shift is the vacuum step of a blank, which is the same stack with a layer of HfO₂, less this stack's.", "check_against_measurements": "This method missed its check: for six elements, differences between mean shifts were 0.32 V off, where 0.25 was allowed and predicting no change gives 0.44. That supports a large change's direction, and not its size. The other quantities are unchecked. No measured shift was compared for Ca. No measured shift was compared for Ga.", "limits": "There is no silicon channel, gate metal or fixed charge, and the layer was put at the interface by hand. The potentials have no explicit long-range electrostatics. PET-MAD's energies favour large dipoles more than r²SCAN's do, so it probably exaggerates differences between layers. The slab's free faces can set its gap. The melt's height is fixed by an assumed volume for each oxide, which the added thickness mostly repeats.", "note": "This is one small glass. Its step scatters from glass to glass by 0.6 to 1.2 V, depending on the layer, so only the mean of many is a prediction. A state's shares are as the DFT code divides it among the atoms, and another division would give other shares.", "zero_of_the_shifts": "The blank only adds HfO₂ to HfO₂, which should shift nothing, yet its vacuum step lies 0.26 ± 0.05 V from that of the stack with no layer, for an unknown cause. So the zero of these shifts is unsure by about that much, and those from the blank were mostly more negative than the measured ones.", "threshold_shift_of_all_cells_V": {"mean": -0.454, "standard_error": 0.081, "cells": 127, "mean_from_the_stack_with_no_layer": -0.193}, "r2SCAN": {"vacuum_step_hafnia_less_silica_eV": -0.95, "slab_gap_eV": 4.072, "highest_filled_state_shares": {"O": 0.95, "Si": 0.0, "Hf": 0.05, "Ga": 0.0, "Ca": 0.0}, "lowest_empty_state_shares": {"O": 0.45, "Si": 0.01, "Hf": 0.49, "Ga": 0.03, "Ca": 0.01}, "threshold_shift_V": -0.875, "largest_force_left_eV_per_angstrom": 0.113, "dopants": {"Ca": {"effective_coordination_number": 4.93, "oxygen_bond_angstrom": 2.351, "share_of_its_oxygens_on_Si": 0.6, "share_of_its_oxygens_on_Hf": 0.55}, "Ga": {"effective_coordination_number": 3.87, "oxygen_bond_angstrom": 1.839, "share_of_its_oxygens_on_Si": 0.62, "share_of_its_oxygens_on_Hf": 0.23}}, "Si_O_Si_bridges": 39, "oxygens_on_one_Si": 18, "O_O_bonds": 0}, "structure_from_the_learned_potentials": {"cell_angstrom": [10.5, 10.5, 29.0], "elements": "O Si O O O O O O Si Si O O O Si O O O Si O O Si O O O Si Si O Si Si Si Si O O O O O O Si Si O Si O Si O O O O O Si Si O O O Si O O O Si O O Si O Si O O Si Si O O O O O Hf O O O Hf O O O O O O O O O Hf O Hf O O O O O O O Hf O O O O O Hf O Hf O O O Hf O Hf Hf Hf O O O Hf O Hf Hf O O O Hf Hf O Hf O Hf O O Hf O O O Hf O Hf Hf Hf O Hf O O O O Ga O Ca Ca Ca Ca Ga Ga O O O O O Ga O O", "tags": "110000110001111101010001101100011000100010010101110001001001010101101000212111222211222212122122111221111212222212121111211221222122111112122111111111111111111111", "positions_angstrom": [[0.512, 5.88, 11.804], [0.764, 1.246, 9.604], [7.84, 9.416, 5.958], [8.157, 5.403, 7.747], [1.144, 0.239, 6.205], [3.814, 4.537, 5.945], [6.962, 8.845, 10.533], [6.589, 0.952, 10.086], [5.002, 1.686, 6.48], [2.759, 5.348, 6.908], [5.724, 2.92, 5.734], [6.921, 1.802, 13.47], [1.828, 0.394, 10.646], [3.358, 0.149, 11.346], [5.151, 4.079, 12.738], [4.462, 5.002, 17.326], [7.448, 3.324, 9.256], [9.441, 5.556, 11.506], [1.737, 1.59, 8.327], [8.419, 9.35, 12.713], [8.158, 5.497, 6.12], [0.932, 2.723, 6.007], [3.029, 6.828, 6.326], [9.292, 5.18, 9.967], [8.279, 8.439, 11.402], [9.995, 9.21, 9.01], [9.694, 8.686, 10.535], [1.72, 4.925, 12.445], [6.322, 9.556, 6.524], [4.019, 7.942, 6.942], [8.679, 4.283, 8.798], [5.145, 5.633, 10.362], [4.45, 9.952, 10.314], [1.177, 5.092, 6.807], [6.14, 9.698, 8.142], [0.122, 8.522, 5.962], [0.136, 2.417, 10.486], [4.744, 5.787, 8.804], [5.435, 4.437, 6.189], [9.903, 0.354, 9.06], [6.077, 4.939, 17.621], [5.652, 0.36, 5.864], [0.051, 3.935, 6.585], [9.93, 2.417, 15.87], [9.838, 3.474, 7.979], [4.999, 3.118, 10.282], [8.956, 8.503, 7.998], [1.142, 3.52, 12.948], [2.974, 9.715, 14.202], [6.133, 2.369, 9.399], [4.578, 7.365, 8.379], [5.369, 8.294, 6.11], [9.338, 4.465, 5.631], [9.242, 9.324, 16.076], [8.583, 6.984, 5.72], [2.973, 9.179, 6.851], [2.216, 5.765, 13.748], [1.333, 9.26, 6.809], [5.412, 1.902, 8.026], [2.958, 4.677, 11.41], [9.041, 8.372, 6.376], [2.882, 9.578, 12.529], [1.845, 1.586, 6.707], [10.179, 8.514, 15.039], [5.596, 4.886, 7.751], [4.549, 4.36, 11.253], [6.008, 9.957, 9.753], [3.397, 1.702, 6.298], [8.449, 6.845, 11.869], [3.217, 5.222, 8.491], [0.969, 8.95, 8.365], [6.674, 5.241, 5.49], [6.533, 7.693, 23.083], [0.993, 1.497, 18.351], [10.489, 5.954, 23.457], [1.271, 5.876, 19.85], [2.74, 0.56, 19.053], [1.383, 4.046, 18.207], [2.431, 9.45, 23.504], [5.236, 9.442, 23.453], [2.75, 4.195, 21.68], [0.03, 4.206, 21.494], [7.734, 0.837, 18.603], [8.153, 8.425, 16.952], [2.432, 5.944, 23.498], [8.006, 0.696, 21.692], [6.532, 0.693, 23.08], [7.678, 9.446, 23.51], [10.311, 4.352, 19.417], [0.036, 0.697, 21.497], [6.563, 6.323, 18.368], [10.482, 2.457, 23.448], [2.756, 0.695, 21.689], [10.076, 5.534, 15.018], [5.286, 7.687, 21.495], [8.008, 7.7, 21.699], [1.107, 6.931, 15.047], [3.988, 2.078, 19.686], [3.978, 9.578, 19.824], [5.279, 4.192, 21.487], [2.426, 2.449, 23.499], [9.707, 1.192, 13.035], [9.931, 0.555, 19.229], [9.266, 9.176, 19.835], [6.638, 9.747, 17.441], [0.038, 7.711, 21.504], [1.245, 9.859, 19.607], [8.002, 4.201, 21.687], [3.87, 5.944, 21.97], [7.673, 2.446, 23.498], [9.12, 5.95, 21.983], [1.282, 4.198, 23.077], [0.366, 4.183, 16.349], [5.285, 0.689, 21.492], [4.396, 10.259, 14.712], [5.235, 5.938, 23.449], [4.82, 7.842, 19.153], [6.835, 4.609, 16.212], [0.91, 7.856, 19.52], [8.326, 7.481, 18.884], [5.231, 2.445, 23.446], [6.403, 3.565, 18.57], [10.197, 7.43, 18.071], [1.288, 7.7, 23.087], [1.282, 0.699, 23.081], [6.72, 8.813, 19.205], [3.871, 9.446, 21.976], [7.678, 5.943, 23.508], [9.116, 2.45, 21.974], [10.093, 10.3, 17.086], [10.488, 9.458, 23.468], [3.866, 2.446, 21.969], [9.442, 2.472, 19.86], [5.553, 1.071, 17.459], [2.681, 7.608, 18.463], [5.967, 1.835, 19.337], [9.344, 4.31, 17.656], [6.528, 4.194, 23.075], [1.067, 1.24, 16.208], [9.124, 9.45, 21.988], [2.756, 7.698, 21.692], [2.738, 5.573, 18.425], [2.923, 0.538, 17.061], [9.033, 5.908, 19.913], [5.058, 8.687, 17.306], [1.884, 5.814, 16.446], [5.182, 2.218, 13.254], [8.973, 4.268, 12.393], [7.968, 2.629, 16.945], [7.974, 5.032, 14.342], [3.607, 4.451, 15.197], [0.403, 9.89, 12.677], [10.162, 2.751, 12.236], [8.089, 0.482, 13.61], [4.124, 6.019, 19.839], [8.083, 10.341, 15.412], [1.698, 0.217, 14.539], [1.954, 2.974, 15.852], [4.644, 2.517, 15.004], [4.329, 1.068, 16.008], [2.527, 8.277, 14.738], [3.988, 1.399, 12.115]]}, "structure_after_r2SCAN": {"cell_angstrom": [10.5, 10.5, 29.0], "elements": "O Si O O O O O O Si Si O O O Si O O O Si O O Si O O O Si Si O Si Si Si Si O O O O O O Si Si O Si O Si O O O O O Si Si O O O Si O O O Si O O Si O Si O O Si Si O O O O O Hf O O O Hf O O O O O O O O O Hf O Hf O O O O O O O Hf O O O O O Hf O Hf O O O Hf O Hf Hf Hf O O O Hf O Hf Hf O O O Hf Hf O Hf O Hf O O Hf O O O Hf O Hf Hf Hf O Hf O O O O Ga O Ca Ca Ca Ca Ga Ga O O O O O Ga O O", "tags": "110000110001111101010001101100011000100010010101110001001001010101101000212111222211222212122122111221111212222212121111211221222122111112122111111111111111111111", "positions_angstrom": [[0.542, 5.895, 11.705], [0.777, 1.236, 9.607], [7.84, 9.416, 5.958], [8.157, 5.403, 7.747], [1.144, 0.239, 6.205], [3.814, 4.537, 5.945], [6.985, 8.806, 10.489], [6.628, 0.932, 10.053], [5.002, 1.686, 6.48], [2.759, 5.348, 6.908], [5.724, 2.92, 5.734], [7.017, 1.641, 12.891], [1.828, 0.307, 10.588], [3.378, 0.065, 11.232], [5.09, 3.994, 12.657], [4.9, 4.785, 16.921], [7.448, 3.324, 9.256], [9.484, 5.515, 11.48], [1.737, 1.59, 8.327], [8.422, 9.223, 12.686], [8.158, 5.497, 6.12], [0.932, 2.723, 6.007], [3.029, 6.828, 6.326], [9.3, 5.172, 9.947], [8.294, 8.37, 11.352], [9.995, 9.21, 9.01], [9.712, 8.636, 10.51], [1.75, 5.012, 12.419], [6.322, 9.556, 6.524], [4.019, 7.942, 6.942], [8.679, 4.283, 8.798], [5.123, 5.609, 10.359], [4.476, 9.927, 10.194], [1.177, 5.092, 6.807], [6.14, 9.698, 8.142], [0.122, 8.522, 5.962], [0.246, 2.45, 10.492], [4.744, 5.787, 8.804], [5.435, 4.437, 6.189], [9.903, 0.354, 9.06], [6.504, 4.712, 17.2], [5.652, 0.36, 5.864], [0.051, 3.935, 6.585], [10.358, 2.236, 15.484], [9.838, 3.474, 7.979], [4.986, 3.081, 10.232], [8.956, 8.503, 7.998], [1.132, 3.654, 13.07], [3.241, 9.588, 13.972], [6.153, 2.347, 9.389], [4.578, 7.365, 8.379], [5.369, 8.294, 6.11], [9.338, 4.465, 5.631], [9.534, 9.304, 15.669], [8.583, 6.984, 5.72], [2.973, 9.179, 6.851], [2.358, 5.927, 13.589], [1.333, 9.26, 6.809], [5.412, 1.902, 8.026], [2.904, 4.597, 11.332], [9.041, 8.372, 6.376], [3.026, 9.371, 12.328], [1.845, 1.586, 6.707], [10.456, 8.562, 14.585], [5.596, 4.886, 7.751], [4.498, 4.311, 11.188], [6.044, 9.944, 9.732], [3.397, 1.702, 6.298], [8.462, 6.786, 11.843], [3.217, 5.222, 8.491], [0.969, 8.95, 8.365], [6.674, 5.241, 5.49], [6.992, 7.45, 22.603], [1.426, 1.276, 18.055], [10.948, 5.712, 22.977], [1.685, 5.622, 19.388], [3.174, 0.312, 18.698], [1.761, 3.754, 17.76], [2.89, 9.208, 23.024], [5.694, 9.2, 22.973], [3.208, 3.953, 21.2], [0.489, 3.964, 21.014], [8.114, 0.605, 18.217], [8.526, 8.226, 16.424], [2.89, 5.702, 23.018], [8.464, 0.454, 21.212], [6.99, 0.451, 22.6], [8.136, 9.204, 23.03], [10.712, 4.096, 18.93], [0.495, 0.455, 21.017], [7.014, 6.091, 17.934], [10.94, 2.215, 22.968], [3.214, 0.453, 21.209], [10.423, 5.611, 14.853], [5.745, 7.445, 21.015], [8.467, 7.458, 21.219], [1.39, 6.988, 15.176], [4.426, 1.868, 19.267], [4.44, 9.324, 19.362], [5.738, 3.95, 21.007], [2.884, 2.207, 23.019], [9.849, 1.083, 12.848], [10.332, 0.317, 18.803], [9.729, 8.866, 19.305], [6.995, 9.552, 17.017], [0.497, 7.469, 21.024], [1.684, 9.564, 19.158], [8.461, 3.959, 21.207], [4.328, 5.702, 21.49], [8.131, 2.204, 23.018], [9.579, 5.708, 21.503], [1.74, 3.956, 22.597], [0.776, 4.02, 15.849], [5.743, 0.446, 21.012], [4.7, 10.177, 14.324], [5.693, 5.696, 22.969], [5.254, 7.572, 18.684], [7.258, 4.47, 15.786], [1.332, 7.587, 19.011], [8.774, 7.264, 18.314], [5.689, 2.203, 22.966], [6.852, 3.34, 18.103], [10.77, 7.263, 17.344], [1.746, 7.458, 22.607], [1.741, 0.457, 22.602], [7.173, 8.537, 18.728], [4.33, 9.203, 21.496], [8.136, 5.701, 23.028], [9.574, 2.208, 21.494], [10.426, 10.175, 16.716], [10.946, 9.216, 22.988], [4.325, 2.204, 21.489], [9.824, 2.246, 19.393], [5.895, 0.819, 17.146], [3.127, 7.318, 18.028], [6.423, 1.629, 18.946], [9.751, 4.141, 17.18], [6.986, 3.952, 22.595], [1.489, 1.118, 15.923], [9.583, 9.208, 21.508], [3.215, 7.456, 21.212], [3.162, 5.251, 18.034], [3.303, 0.281, 16.71], [9.563, 5.789, 19.396], [5.484, 8.407, 16.834], [2.347, 5.541, 16.134], [5.298, 2.092, 13.012], [9.044, 4.269, 12.419], [8.353, 2.451, 16.421], [8.321, 5.599, 14.27], [3.992, 4.367, 14.81], [0.558, 9.735, 12.562], [10.256, 2.746, 12.252], [8.193, 0.434, 13.337], [4.587, 5.755, 19.394], [8.303, 10.355, 15.194], [1.983, 0.122, 14.242], [2.408, 2.783, 15.466], [5.081, 2.399, 14.817], [4.685, 0.913, 15.701], [2.852, 8.25, 14.741], [3.938, 1.336, 12.01]]}, "run_times": ["melt and quench of 2 cells with the learned potential PET-MAD, 64 runs (162 atoms): 1,924 to 5,153 s each on 4 vCPUs (AMD EPYC, Intel Xeon).", "r²SCAN relaxation, 127 runs (162 atoms): 104 to 951 s each on 16 vCPUs (AMD EPYC, Intel Xeon).", "HSE06 single point, 4 runs (162 atoms): 453 to 1,264 s each on 16 vCPUs (AMD EPYC, Intel Xeon)."]}